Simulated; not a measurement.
{"fragment": "Ru(Me-amd)2(CO)2", "formula": "RuC10H18N4O2", "covered_by": "C2H5*, 7 in the cell, or 4.3 a nm²", "abbreviations": {"Me-amd": "N,N'-dimethylacetamidinate, C4H9N2"}, "face": "RuAl(100)", "about": "Part of a network of reactions for the thermal atomic layer deposition of RuAl on itself. The slab was cut from the crystal at rev-vdW-DF2's lattice (a = 2.993 Å), and is 8.8 Å thick, with its lowest 57% of atoms held and Al outermost. In rev-vdW-DF2 it had the lowest surface energy of 8 endings of 5 low-index faces that aren't polar, each in its smallest cell, at chemical potentials midway between those of the film's equilibria with its two neighbouring solids. In rev-vdW-DF2's tests of this slab with Cl, CO and an adatom, a finer k-mesh than the energies' moved an energy of adsorption by up to 0.02 eV (0.9%), a wider cell (where the site was the same) by 0.02 eV (0.9%), and more held layers by 0.02 eV (1.2%), where the percentages are of those energies' mean size.", "method": "Plane-wave PAW DFT in our DFT code. rev-vdW-DF2 made the structures and vibrations, from starts that learned potentials proposed, and r²SCAN+rVV10, optB88-vdW and RPBE are single points on those structures. optB88-vdW is close kin to rev-vdW-DF2, so their agreement shows little. RPBE has no dispersion, so it binds large fragments too weakly, to the slab and to each other. A star marks what is adsorbed. Energies are electronic, with no zero-point energy unless they say so. PET-MAD ran with D3 dispersion. The slab is Al72Ru54, with its lowest 72 atoms held, in a cell of 1.61 nm² by 32.5 Å, with a dipole correction. Its k-mesh is 2×2 shifted for structures and 3×3 for energies, which are extrapolated from a Gaussian smearing of 0.2 eV. Each energy had a search for lower electronic states. rev-vdW-DF2's also tested for a magnet, and the other methods have spin only where it found one. In a bond or a structure the slab's atoms are marked (s) and the layer's (l), and z is from the slab's highest atom under the layer alone. Atoms count as bonded within 1.22 times the sum of their covalent radii plus 0.1 Å, and hollows of different stacking aren't told apart. Wavenumbers are with the slab held still, so by the reduced mass the stretch of a bond to one of its atoms is too low, by up to about half where that atom is much the lighter. The layer is held still too, so the stretch of a heavy atom's bond to one of its light atoms can be several times too low. The layer's copies are spectators, and whatever the equation names is added to them. Every structure has that same count, which stay whole on the slab but are arranged anew, and its energy is taken against the layer alone, as its own search arranged it, which needn't be the lowest way. What is added can squeeze the spectators into the rest of a small cell, which can cost more than on a wide face at this coverage. Only a metal atom that is added, bare or in a complex, may bond to spectators, and not if one of its ligands is their like. Any other bond to one counts as another species, and so as another step. Whether such a layer would form, or last at a process's temperature, isn't tested here.", "the_layer_alone_in_rev-vdW-DF2": {"copies_by_their_bonds": {"C to 1 Al": 7}}, "known_errors": ["Against 9 binding energies of H, O and small molecules on Ru, Rh and Ir, derived from measurements, the mean absolute error was 0.33 eV (29% of the mean size) in rev-vdW-DF2, 0.49 (43%) in r²SCAN+rVV10, 0.33 (29%) in optB88-vdW and 0.29 (25%) in RPBE. In rev-vdW-DF2, all of them were too strong. RPBE's error is mostly that of NH₃ and two alkanes, which it binds too weakly or not at all. In rev-vdW-DF2, 7 differences between them of over 0.2 eV (0.61 on average) were 25% off, and 100% had the right sign. So rev-vdW-DF2 missed our pass mark (0.2 eV and 25%, with differences under 50% off and 85% right in sign). Trends between faces are barely tested. No measured case had a halogen, a precursor or a large ligand, or was on Mo or a compound.", "In all 26 whole reactions that were checked against tabulated enthalpies (of metal halides, carbonyls and RuO₄), all four methods put the way from the gaseous precursor to the film too far uphill, by a mean 1.6 to 1.9 eV a molecule (47% to 57% of the mean size). Their spread doesn't show this error, and how it's shared among the steps is unknown.", "That check is of clean faces. Among spectators only two values were checked, water's binding among O on Ru and CO's barrier to burning among O on Rh (with 0.44 of a layer, against the measured 0.5), and the mean absolute error was 0.18 eV (20% of the mean size) in rev-vdW-DF2, 0.33 (37%) in r²SCAN+rVV10, 0.18 (21%) in optB88-vdW and 0.27 (30%) in RPBE. These are too few for a pass.", "A lower arrangement may exist. A fragment that is no step's reactant has seldom had such a start.", "Of 161 random states and tops on covered faces, a search twice as long from another seed found one lower by over 0.1 eV for 29 (18%), by 1.12 eV at most, and only a higher one for 25. It found one for 1 of the 2 that had none.", "In 14 random cases with no spin in the narrower cells, VASP's r²SCAN+rVV10 gave the saddles' heights over their two ends within 0.008 eV of this program's on average (1.0% of their mean size), and 0.04 eV at worst."], "search": "The learned potential PET-MAD relaxed 56 starts, and then 72 changes to the lowest. The starts brought the free molecule down onto the layer or into a hole in it, or took its poses from the clean face, so a lower form may lie behind a barrier. One more had DFT's state on the clean face, held while the spectators settled. Another learned potential relaxed the lowest again. DFT relaxed 6 of the proposed structures.", "reaction": "Ru(Me-amd)2(CO)2(g) → Ru(Me-amd)2(CO)2*", "its_energy_eV": {"covered": {"rev-vdW-DF2": -0.93, "r²SCAN+rVV10": -1.14, "optB88-vdW": -1.28, "RPBE": 0.81, "range": "2.09 eV, 201% of their mean size (0.35 eV without RPBE)", "signs": "differ, but only by RPBE's"}, "clean": {"rev-vdW-DF2": -2.19, "r²SCAN+rVV10": -2.23, "optB88-vdW": -2.43, "RPBE": -0.07}}, "rise_from_the_clean_face_eV": {"rev-vdW-DF2": 1.26, "r²SCAN+rVV10": 1.09, "optB88-vdW": 1.15, "RPBE": 0.88, "range": "0.38 eV, 35% of their mean size (0.17 eV without RPBE)", "signs": "agree"}, "in_rev-vdW-DF2": {"bonded": "O to 1 Al", "bonded_on_the_clean_face": "Ru to 1 Al; N to 1 Al; O to 1 Al (×2); C to 1 Al", "bonds_to_the_slab_Å": {"O35–Al(s)": [2.1]}, "own_bonds_Å": {"Ru1–N6": 2.11, "C2–N6": 1.45, "N6–C7": 1.33, "C7–C8": 1.5, "Ru1–N12": 2.13, "C7–N12": 1.34, "N12–C13": 1.44, "Ru1–N21": 2.13, "C17–N21": 1.44, "N21–C22": 1.33, "C22–C23": 1.5, "Ru1–N27": 2.09, "C22–N27": 1.33, "N27–C28": 1.44, "Ru1–C32": 1.88, "C32–O33": 1.16, "Ru1–C34": 1.83, "C34–O35": 1.19}, "bader_charge_e": -0.09, "bader_charges_e": {"Ru1": 1.26, "C2": 0.37, "N6": -1.13, "C7": 1.03, "C8": 0.01, "N12": -1.13, "C13": 0.38, "C17": 0.37, "N21": -1.14, "C22": 1.04, "C23": 0.01, "N27": -1.13, "C28": 0.39, "C32": 0.94, "O33": -1.12, "C34": 0.83, "O35": -1.3}, "work_function_eV": {"the_layer_alone": 4.21, "with_it": 3.19}, "wavenumbers_cm-1": "26 33 45 52 58 65 69 71 74 82 83 86 88 95 106 118 121 133 139 151 155 161 188 215 228 239 262 265 283 310 333 370 379 478 497 524 538 548 553 557 567 589 593 602 619 788 794 932 943 1008 1008 1063 1064 1077 1082 1085 1099 1110 1115 1134 1138 1207 1211 1346 1347 1383 1384 1394 1398 1412 1419 1422 1425 1426 1430 1438 1441 1442 1445 1450 1454 1504 1516 1547 1553 1815 1997 2863 2886 2904 2907 2934 2935 2944 2950 2955 2959 2978 2993 2996 3004 3010 3048 3050 3054", "to_the_nearest_spectators_Å": ["H5–H(l) 2.10", "H26–H(l) 2.28", "H31–H(l) 2.31"], "structure_Å": "Ru1 0.00 0.00 4.89; C2 1.78 2.84 5.06; H3 2.87 2.87 5.23; H4 1.33 3.74 5.52; H5 1.62 2.91 3.98; N6 1.18 1.62 5.55; C7 1.22 1.20 6.81; C8 2.08 1.78 7.89; H9 2.53 2.73 7.58; H10 2.90 1.09 8.15; H11 1.50 1.95 8.81; N12 0.41 0.15 6.98; C13 0.49 -0.77 8.08; H14 1.33 -1.48 7.98; H15 -0.44 -1.36 8.12; H16 0.60 -0.25 9.04; C17 2.95 -1.54 5.25; H18 3.56 -1.77 4.36; H19 3.18 -2.28 6.03; H20 3.30 -0.56 5.62; N21 1.55 -1.46 4.95; C22 0.68 -2.46 5.15; C23 1.08 -3.86 5.50; H24 1.27 -3.96 6.58; H25 2.00 -4.13 4.97; H26 0.30 -4.58 5.22; N27 -0.56 -2.01 5.01; C28 -1.78 -2.70 5.33; H29 -2.30 -2.21 6.17; H30 -1.58 -3.75 5.63; H31 -2.47 -2.71 4.48; C32 -1.62 0.93 5.07; O33 -2.63 1.47 5.23; C34 -0.07 0.18 3.06; O35 -0.10 0.35 1.89; Al(s) 0.02 0.35 -0.20; H(l) 1.13 3.81 2.14; H(l) -1.20 -5.11 3.59; H(l) -3.60 -0.83 3.76"}, "notes": ["Ru(Me-amd)2(CO)2* is bound differently on the clean face (Ru to 1 Al; N to 1 Al; O to 1 Al (×2); C to 1 Al), so the two faces' values are of unlike states."], "run_times": ["a search for a fragment's layers with the learned potential PET-MAD (252 atoms): 12,454 s on 16 vCPUs (Intel Xeon).", "anneals by molecular dynamics, and relaxations with a learned potential, and not DFT (175 atoms): 81 s on one shared H100.", "relaxations with a learned potential, and not DFT, 2 runs (175 to 210 atoms): 2 to 4 s each on one shared H100.", "rev-vdW-DF2 relaxation of a slab in our DFT code, 10 runs (175 to 210 atoms): 168 to 2,598 s each on 16 vCPUs (AMD EPYC, Intel Xeon).", "rev-vdW-DF2 single point on a slab in our DFT code, with a search for lower electronic states, 5 runs (175 atoms): 61 to 1,079 s each on 16 vCPUs (AMD EPYC, Intel Xeon).", "a search for a fragment's poses with the learned potential PET-MAD (161 atoms): 1,604 s on 16 vCPUs (AMD EPYC).", "a search for a fragment's poses among spectators with the learned potential PET-MAD (210 atoms): 2,932 s on 16 vCPUs (Intel Xeon).", "a search for spectators' places around a held fragment with the learned potential PET-MAD (210 atoms): 566 s on 16 vCPUs (Intel Xeon).", "r²SCAN+rVV10 single point on a slab in our DFT code, with a search for lower electronic states, 2 runs (175 atoms): 386 to 404 s each on 16 vCPUs (AMD EPYC, Intel Xeon).", "optB88-vdW single point on a slab in our DFT code, with a search for lower electronic states, 2 runs (175 atoms): 154 to 159 s each on 16 vCPUs (AMD EPYC).", "RPBE single point on a slab in our DFT code, with a search for lower electronic states, 2 runs (175 atoms): 93 to 101 s each on 16 vCPUs (AMD EPYC).", "rev-vdW-DF2 single point on a slab in our DFT code, with a search for lower electronic states, 2 runs (210 atoms): 269 to 426 s each on 32 vCPUs (AMD EPYC, Intel Xeon).", "rev-vdW-DF2 force constants of an adsorbate by finite differences in our DFT code, 6 runs (210 atoms): 1,348 to 2,788 s each on 16 vCPUs (AMD EPYC, Intel Xeon).", "r²SCAN+rVV10 single point on a slab in our DFT code, with a search for lower electronic states, 2 runs (210 atoms): 273 to 365 s each on 32 vCPUs (AMD EPYC, Intel Xeon).", "optB88-vdW single point on a slab in our DFT code, with a search for lower electronic states, 2 runs (210 atoms): 72 to 157 s each on 32 vCPUs (AMD EPYC, Intel Xeon).", "RPBE single point on a slab in our DFT code, with a search for lower electronic states, 2 runs (210 atoms): 59 to 61 s each on 32 vCPUs (AMD EPYC).", "rev-vdW-DF2 relaxation with a molecule's height held in our DFT code, with the learned potential PET-MAD choosing the steps (210 atoms): 2,182 s on 16 vCPUs (Intel Xeon)."]}